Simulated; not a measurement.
{"formula": "BaAuSe2", "space_group": "P4mm", "property": "plasma frequency and Fermi velocity", "method": {"name": "r²SCAN+rVV10", "program": "The DFT code and BoltzTraP2 26.3.1", "known_error": "In our tests on 28 metals, its plasma frequencies missed the measured ones by 13% in the median and were mostly too high, most of all in the magnets Fe and FeSn, at 1.7 and 2.6 times the measured."}, "notes": ["BoltzTraP2 interpolated the bands from 1100 irreducible k-points. The sums over the Fermi surface are at 300 K, without spin–orbit coupling. The plasma frequency is Drude's, unscreened. All electrons are taken to have one mean free path λ, which isn't calculated. Correlations that make electrons heavier are left out."], "structure": {"cell": {"a": 5.133, "c": 4.309}, "sites": [["Ba", "1a", 0, 0, 0], ["Au", "1b", 0.5, 0.5, 0.4081], ["Se", "2c", 0.5, 0, 0.4911]], "relaxed_in": "r²SCAN+rVV10", "starting_structure": "a calculated one from the Alexandria database"}, "values": {"plasma_frequency_eV": 4.37, "rms_fermi_velocity_1e5_m_per_s": 10.9, "resistivity_times_mean_free_path_1e-16_ohm_m2": 29.8, "lowest_plasma_frequency_eV": 0.26, "highest_plasma_frequency_eV": 5.35, "resistivity_times_mean_free_path_along_best_axis_1e-16_ohm_m2": 19.9, "resistivity_times_mean_free_path_along_worst_axis_1e-16_ohm_m2": null}, "ground_state": {"method": "r²SCAN+rVV10", "program": "dft", "energy_above_hull_meV_per_atom": 67, "magnetic_order": "none"}, "notes_on_the_results": {"notes": ["The plasma frequency is 5.35 eV in the ab plane and 0.26 along c, with a root mean square of 4.37. On their own k-mesh, these sums have 0.18 states per eV and atom at the Fermi level.", "The resistivity times λ is 19.9 × 10⁻¹⁶ Ω m² in the ab plane and 3400 along c, with a harmonic mean of 29.8. A product of over 999 isn't given as a value, since it is only rough, and the k-mesh's noise can make it far too low.", "The remaining notes are on the crystal's structure and ground state.", "The crystal's relaxation began in space group Pmm2 with 4 atoms in the primitive cell, and ended within 0.03 Å of the higher symmetry of space group P4mm."]}, "run_times": {"this_property": ["r²SCAN+rVV10 single point with band energies, 2 runs (4 atoms, 384 k-points): 22 s (bands at 80 k-points) and 22 s (bands at 180 k-points) on 4 vCPUs (AMD EPYC).", "r²SCAN+rVV10 single point with band energies, 5 runs (4 atoms, 384 k-points): from 9 s (bands at 320 k-points) to 15 s (bands at 1,100 k-points) on 16 vCPUs (AMD EPYC), summing to 59 s.", "BoltzTraP2, band interpolation and Boltzmann transport, 4 runs (4 atoms, 3 bands): from 7 s (80 irreducible k-points) to 14 s (1,100 irreducible k-points) on 4 vCPUs (AMD EPYC), summing to 38 s.", "Together these used 21 vCPU-minutes."]}}